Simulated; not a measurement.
{"formula": "K2CuIn3Se6", "space_group": "C2/c", "property": "the gap and the moments in a hybrid functional", "method": {"name": "a hybrid functional, starting from the crystal as relaxed in r²SCAN+rVV10", "program": "dft", "settings": {"hybrid": "PBE0"}, "run_in": "PBE0", "as_run": ["The DFT code calculated the crystal as relaxed in r²SCAN+rVV10, with no atom moved, in PBE0, which has 25% exact exchange at every range, with the rest of exchange and correlation from PBE."], "in_general": "Bands and any moments are made self-consistent in the hybrid from the ground state's magnetic order, with atoms held and without spin–orbit coupling. The less a crystal screens, the more exact exchange it needs. In our tests against 125 nonmagnetic solids' measured gaps, HSE06 was mostly nearer where PBE0 gave under 5 eV, which averaged 0.5 too wide. PBE0 was nearer above. Beyond 6.5 eV both fell short. The DFT code gives the levels and the moments, and our own scripts find the band edges among them."}, "notes": ["The DFT code calculated the crystal as relaxed in r²SCAN+rVV10, with no atom moved, in PBE0, which has 25% exact exchange at every range, with the rest of exchange and correlation from PBE."], "structure": {"cell": {"a": 11.464, "b": 11.473, "c": 21.231, "beta": 97.87}, "sites": [["K", "8f", 0.0696, 0.1747, 0.0838], ["K", "8f", 0.1538, 0.451, 0.4162], ["Cu", "8f", 0.25, 0.1869, 0.75], ["In", "4e", 0, 0.0613, 0.25], ["In", "4e", 0, 0.5647, 0.25], ["In", "8f", 0.0346, 0.1869, 0.8859], ["In", "8f", 0.2154, 0.437, 0.6138], ["Se", "8f", 0.061, 0.3217, 0.5381], ["Se", "8f", 0.1037, 0.4218, 0.1794], ["Se", "8f", 0.1247, 0.0595, 0.68], ["Se", "8f", 0.1395, 0.2042, 0.3206], ["Se", "8f", 0.1602, 0.3145, 0.82], ["Se", "8f", 0.1686, 0.0521, 0.962]], "relaxed_in": "r²SCAN+rVV10", "starting_structure": "a measured one from the Crystallography Open Database"}, "values": {"band_gap_by_PBE0_in_eV": 2.5}, "notes_on_the_results": {"notes": ["Band gap (PBE0): 2.50 eV, direct, at Γ. r²SCAN+rVV10's own gap is 1.11 eV, and direct."]}, "run_times": {"this_calculation": ["PBE0 single point (48 atoms, 4 k-points): 46 s on 32 vCPUs (Intel Xeon)."]}}